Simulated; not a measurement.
{"formula": "CaAu2Ga", "space_group": "P6_3/mmc", "property": "orbital make-up of the electronic states", "method": {"name": "r²SCAN, with Löwdin's projections of the states", "program": "our DFT code", "known_error": "In our tests on 61 crystals, our DFT code and VASP agreed within 0.05 eV on a centre and 1 point on a share nine times in ten, but another choice of orbitals often changes a share by 10 to 60% of itself, and typically moves a centre by 0.1 eV, or by 0.3 for an early metal's d and 0.7 for a metal's p."}, "notes": ["Our DFT code projects the states on free atoms' orbitals, made orthogonal by Löwdin's method, and our own script averages over energy, so counts and shares are approximate.", "A shell's centre is the mean energy of the middle 80% of its filled states, over all its element's atoms, and its marks are the means around their 10% and 90% points. Its count includes its share of the bonds, so a formally empty shell has one too.", "Energies are from the Fermi level, and states are counted down to −12 eV, or −17 for Ga 4s and Ga 4p. A shell may have gaps between its marks, so its centre is a mean and needn't be a level. Weight in a distant band can pull a mark far out, and the centre too.", "Densities of states are of both spins, and are converged to about 5%, except beside narrow peaks and in dips. Those at the Fermi level are averaged over about 0.1 eV, so beside a steep edge they take in its tail.", "The rest of the states lies in shells that aren't named, such as most elements' outer s, or in no orbital, as between the atoms. Most metals' empty p shells aren't projected on, so their neighbours' counts and shares take in part of that weight.", "The empty d shell of Ca is projected on for the shares, and not for the counts.", "The d shell of Ca is wide enough to take in part of the neighbours' states, so its weight at the Fermi level can be too high.", "These states are calculated without spin–orbit coupling, which would split Au 5d."], "caution": "The crystal's structure or ground state is in some doubt; see the notes after the results.", "values": {"filled_shells": {"Au 5d": {"electrons_per_atom": 9.7, "centre_eV": -4.82, "lower_mark_eV": -6.0, "upper_mark_eV": -3.6}, "Ga 4s": {"electrons_per_atom": 1.5, "centre_eV": -6.35, "lower_mark_eV": -8.9, "upper_mark_eV": -1.5}, "Ga 4p": {"electrons_per_atom": 2.6, "centre_eV": -3.07, "lower_mark_eV": -6.4, "upper_mark_eV": -0.3}}, "states_at_the_fermi_level_per_eV_per_atom": 0.36, "mean_states_per_eV_per_atom_in_ranges_from_the_fermi_level": {"−1.5 to 0 eV": 0.36, "−0.3 to 0 eV": 0.44, "0 to 0.3 eV": 0.29, "0 to 1.5 eV": 0.37}, "shares_at_the_fermi_level_percent": {"Ga 4p": 43, "Ca 3d": 18, "Au 5d": 9, "Ga 4s": 4, "the rest": 26}, "states_at_the_fermi_level_per_eV_per_atom_of_its_element": {"Ca 3d": 0.26, "Au 5d": 0.065, "Ga 4s": 0.06, "Ga 4p": 0.62}}, "structure": {"cell": {"a": 4.515, "c": 9.311}, "sites": [["Ca", "2c", "1/3", "2/3", 0.25], ["Au", "4f", "1/3", "2/3", 0.5819], ["Ga", "2a", 0, 0, 0]], "relaxed_in": "r²SCAN", "starting_structure": "a calculated one from the Alexandria database"}, "ground_state": {"method": "r²SCAN", "program": "our DFT code", "energy_above_hull_meV_per_atom": 45, "magnetic_order": "none"}, "notes_on_the_results": {"notes": ["Within 1.5 eV of the Fermi level the density of states, per eV and atom and averaged over about 0.1 eV, is highest (0.51) at +0.95 eV. Within 1.5 eV of the Fermi level it is lowest (0.23) at +0.35 eV.", "The remaining notes are on the crystal's structure and ground state.", "The crystal lies 45 meV per atom above another structure of this formula, one from OQMD in space group Pnma."]}, "run_times": {"this_property": ["Our DFT code, r²SCAN single point with density of states, 2 runs (8 atoms, 324 k-points, 2,023-point k-mesh for the density of states): 46 s each on 4 vCPUs (Intel Xeon).", "Of these, the runs added for the analysis of the shells (methods run: r²SCAN) used 3.1 vCPU-minutes.", "Of these, the runs added for the analysis of the Fermi level (methods run: r²SCAN) used 3.1 vCPU-minutes.", "A calculation may also rest on runs that weren't added for it."]}}